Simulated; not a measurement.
{"formula": "WS2", "space_group": "P6_3/mmc", "property": "point defect", "of": {"defect": "interstitial Na"}, "method": {"name": "HSE06 supercell at one k-point, with the atoms relaxed from where r²SCAN+rVV10 left them after a search in PBEsol, and corrected for its size, with r²SCAN+rVV10's changes of energy in a larger supercell of 114 atoms", "program": "VASP 6.6.1, with our DFT code for the band gap and the permittivities, and pydefect 0.10.1 for the correction", "known_error": "This sort of defect wasn't checked systematically, but donors' levels deeper than 0.1 eV were 0.3 eV from measured ones on average, and anion vacancies' 0.5 eV; those tests had no larger supercell and no relaxation in the hybrid. This method failed a later check on impurities of many sorts, though it would have passed without the cases in Ge. It missed 11 of 52 measured levels, and we allowed at most a fifth. With each missed one put at a band edge, it was off by 17% of the gap on average, and a guess of mid-gap by 24%. That leaves out 54 more, which it hadn't settled or hadn't been run for. Of the 33 in hosts other than Ge it missed 2, and was off by 9%, against that guess's 24%."}, "notes": ["Charges from +1 to −1 were calculated, in a supercell of 54 atoms whose images lie 9.5 Å apart. There, at one mean-value k-point, away from Γ, VASP relaxed eight defect structures with PBEsol, and then, with r²SCAN+rVV10, the best at each charge that the defect held. A relaxation stops, often at its first step in the second functional, once it is predicted to gain under 4 meV more in the first or 8 meV in the second, and that gain is counted. One that runs out of steps may have up to 50 meV left. The size correction (after Kumagai and Oba) uses a static permittivity of 5.4 to 13.3 by axis.", "Only its likeliest places were calculated, so a lower one may have been missed. Only the nearest neighbours are listed, so longer bonds may be left out.", "A shallow level's depth isn't the hybrid's own, since the model takes its mass and permittivity from the study in r²SCAN.", "The remaining notes are on the crystal's structure and ground state.", "The gap in r²SCAN+rVV10 is typically 20 to 30% too narrow, by our tests."], "caution": "Some of these results are doubtful; see the notes after them.", "values": {"host_band_gap_eV": 1.59, "stable_charges": [1, 0], "transition_levels": [{"charges": "+1/0", "above_valence_band_eV": 1.51, "below_conduction_band_eV": 0.08, "kind": "shallow donor"}]}, "structure": {"cell": {"a": 3.17, "c": 12.492}, "sites": [["W", "2c", "1/3", "2/3", 0.25], ["S", "4f", "1/3", "2/3", 0.6249]], "relaxed_in": "r²SCAN+rVV10", "starting_structure": "a measured one from the Crystallography Open Database"}, "ground_state": {"method": "r²SCAN+rVV10", "program": "our DFT code", "energy_above_hull_meV_per_atom": 0, "magnetic_order": "none"}, "notes_on_the_results": {"notes": ["VASP then relaxed the perfect cell and two of the defect's structures in HSE06, on the same lattice but without dispersion forces. The perfect cell's atoms moved by up to 0.02 Å, which gained 0.13 eV, and the defect's structures were given the same moves beforehand. The valence-band top is the perfect cell's highest level, moved by r²SCAN's step from its k-point to the true top. The gap of 1.59 eV is HSE06's by our DFT code on r²SCAN's structure, plus the 0.01 eV by which relaxing widened it at the cell's k-point. These values leave out spin–orbit coupling, which narrows the ground state's gap by 0.05 eV.", "With r²SCAN+rVV10, VASP also relaxed the states that are stable or nearly so in a larger supercell, of 114 atoms whose images lie 13.8 Å apart, and corrected them likewise. That changed their energies by +0.11 eV at +1. HSE06 wasn't run in that cell, and its energies at those charges are given the same changes.", "As the Fermi level rises through the gap, the defect's charge goes from +1 to 0. (+1/0) is shallow: no deeper state of its electron was found, and a hydrogen-like model with a calculated band mass of 0.55 free-electron masses binds it by roughly 0.076 eV. No negative state was found to be stable in the gap.", "Counting from the valence-band top, the study from r²SCAN+rVV10's energies, in HSE06's gap of 1.58 eV on r²SCAN's structure, has (+1/0) shallow, about 0.076 eV from the conduction-band bottom by a hydrogen-like model.", "At a charge of +1, it has 6 S at 2.56 Å.", "In HSE06 some of the charge is in a band at a charge of 0, so that state is left out.", "The defect's own relaxation in HSE06 gained 0.00 eV at +1.", "These further numbers aren't settled. A state at a charge of 0 isn't counted, since some of the charge is in a band. If it is counted, then by HSE06's own states, at +1 and 0, (+1/0) lies 0.14 eV inside the conduction band. The energy of so spread an electron depends on the cell. At its one k-point, the perfect crystal's lowest empty level lies 0.51 eV above the conduction-band bottom, and the electron gains up to 0.13 eV by exchange with itself.", "The functionals r²SCAN+rVV10 and HSE06 agree that this defect can turn positive (a donor level), and that it is stable at a charge of +1 and 0. A level counts here however deep it is, and needn't dope the crystal. The one level that can be compared is (+1/0): r²SCAN+rVV10 and HSE06 make it shallow by the same hydrogen-like model, and differ by under 1% of the gap. These results aren't independent: the hybrid starts from r²SCAN+rVV10's structures and spins and tries no other charge, and r²SCAN+rVV10 takes HSE06's band edges. The defect wasn't calculated in DD-RSH-CAM.", "Across a series of dopants between the atoms in this crystal, r²SCAN+rVV10, HSE06 and DD-RSH-CAM only partly agree on the trend of the levels that all three give as values. Among 6 dopants, 10 pairs of those levels have the same charges and lie at least 5% of the gap apart in some functional, and all three put 7 of these pairs in the same order. That leaves out any level that one of them doesn't settle, on which they may agree less. On whether a dopant can turn positive, negative, both or neither anywhere in the gap, they agree for 10 of the 11 whose stable charges all three give."]}, "run_times": {"this_property": ["Our DFT code, r²SCAN single point, 2 runs (6 atoms): 5 s (98 k-points) and 5 s (432 k-points) on 4 vCPUs (AMD EPYC).", "Our DFT code, r²SCAN single point with band energies, 4 runs (6 atoms): from 4 s (98 k-points, bands at 7 k-points) to 5 s (98 k-points, bands at 21 k-points) on 4 vCPUs (AMD EPYC), summing to 18 s.", "Our DFT code, HSE06 single point with band energies (6 atoms, 243 k-points, bands at 4 k-points): 33 s on 16 vCPUs (AMD EPYC).", "Our DFT code, r²SCAN DFPT Γ-point phonons, permittivity and Born charges with their ground state (6 atoms, 243 k-points, further k-points of its own for the field's response): 18 s on 16 vCPUs (AMD EPYC).", "pydefect, finite-size charge corrections, 10 runs: 2 to 3 s each on 4 vCPUs (AMD EPYC), summing to 21 s.", "Its runs, timed or not, include those on the perfect crystal, and the semilocal search for the defect's structures."]}}